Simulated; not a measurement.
{"formula": "NiRh2Pt", "space_group": "P4/mmm", "property": "Bader charges", "method": {"name": "r²SCAN, with Bader's analysis of the density", "program": "our DFT code", "known_error": "In our tests on over 100 crystals, our DFT code's and VASP's mean charges of an element differed by 0.01 e in the median, and by about 0.3 e at most, in perchlorates, where our DFT code's match a calculation with all the electrons."}, "notes": ["A Bader charge is not an oxidation state: in a salt it's usually smaller, and in an alloy it also counts how the atoms share the space.", "Our own script averages the atoms' charges, and gives any maximum of the density on a bond between two like atoms of a non-metal or metalloid to those atoms.", "Electrons between the atoms, as in an electride, count as an atom's unless the density has a maximum there.", "The values leave out spin–orbit coupling.", "The remaining notes are on the crystal's structure and ground state.", "r²SCAN can give a metal moments that are too large, or that the real one lacks, and can choose the wrong order."], "values": {"mean_charges_e": {"Ni": 0.39, "Rh": 0.02, "Pt": -0.42}, "mean_basin_volumes_Å3": {"Ni": 10.1, "Rh": 13.9, "Pt": 16.2}}, "structure": {"cell": {"a": 3.765, "c": 3.811}, "sites": [["Ni", "1a", 0, 0, 0], ["Rh", "2e", 0, 0.5, 0.5], ["Pt", "1c", 0.5, 0.5, 0]], "relaxed_in": "r²SCAN", "starting_structure": "a calculated one from the Alexandria database"}, "ground_state": {"method": "r²SCAN", "program": "our DFT code", "energy_above_hull_meV_per_atom": 32, "magnetic_order": "ferromagnetic"}, "run_times": {"this_property": ["Our DFT code, r²SCAN single point with Bader charges (4 atoms, 3,920 k-points, spin-polarised): 62 s on 4 vCPUs (AMD EPYC)."]}}